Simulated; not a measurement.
{"material": "amorphous Sn₆₈In₃₂ oxide", "nominal_atomic_percent": {"In": 11.27, "O": 64.79, "Sn": 23.94}, "how_its_cells_were_made": "The learned potential PET-MAD-S 1.6 cooled 6 melts of about 100 atoms (starting temperature 3500 to 3800 K) at 77 to 83 K/ps, with its pressure corrected to DFT's, to 45% of their starting temperature, and then to 300 K in a few ps. VASP, in r²SCAN+rVV10 without spin, then relaxed each glass's atoms and volume at 0 K. Springs kept the hot anions from pairing. So fast a quench leaves more disorder than a real glass has, and the composition may really crystallise or unmix.", "cell": "Number 5 of 6. One cell's values scatter about the glass's.", "atoms_in_the_cell": {"In": 10, "O": 63, "Sn": 24}, "structure": {"method": "A learned potential's quench, last relaxed in r²SCAN+rVV10 by our DFT code.", "cubic_cell_side_angstrom": 10.722, "positions_angstrom": {"In": [[7.31, 1.35, 10.41], [1.13, 9.43, 7.13], [10.62, 2.85, 4.46], [7.78, 5.23, 4.93], [9.58, 8.62, 4.89], [5.43, 1.39, 7.79], [3.03, 0.18, 10.27], [7.04, 9.42, 2.45], [5.33, 4.81, 7.69], [1.64, 2.9, 1.61]], "O": [[3.09, 8.7, 6.94], [5.65, 9.83, 7.55], [3.07, 4.23, 0.29], [8.44, 5.79, 0.53], [4.61, 6.83, 10.48], [0.84, 6.66, 1.57], [9.78, 8.05, 0.4], [5.79, 5.94, 4.63], [6.1, 4.96, 1.91], [0.94, 1.25, 3.18], [3.66, 10.63, 3.99], [8.98, 10.44, 3.77], [8.1, 7.0, 6.02], [7.24, 2.11, 8.43], [10.45, 6.97, 3.88], [8.28, 4.99, 8.57], [8.04, 9.73, 5.99], [6.86, 4.09, 6.51], [4.14, 9.3, 9.62], [6.0, 2.35, 1.28], [8.35, 3.07, 0.39], [8.98, 2.06, 5.76], [0.53, 0.7, 7.47], [2.62, 8.05, 3.58], [0.99, 9.81, 9.66], [3.31, 1.62, 1.08], [2.74, 9.39, 1.2], [6.82, 8.16, 0.28], [3.86, 2.72, 3.33], [1.0, 4.18, 3.22], [8.76, 5.01, 3.08], [5.15, 1.15, 9.86], [10.65, 5.89, 9.11], [9.87, 2.76, 8.81], [0.53, 4.21, 0.28], [1.91, 1.71, 9.49], [8.16, 7.92, 8.48], [9.61, 4.7, 6.23], [8.24, 10.53, 1.02], [6.5, 0.48, 3.4], [9.09, 2.29, 2.96], [3.4, 0.68, 7.11], [3.23, 5.76, 8.13], [10.46, 7.97, 6.86], [8.21, 7.91, 3.11], [5.42, 7.87, 2.38], [5.78, 1.05, 5.77], [0.76, 9.73, 5.08], [5.44, 8.61, 5.16], [4.13, 3.04, 8.36], [1.8, 6.32, 5.47], [5.87, 4.5, 9.79], [3.52, 5.63, 3.29], [1.57, 2.95, 5.77], [0.08, 1.39, 0.64], [5.35, 10.33, 1.34], [8.81, 0.03, 9.26], [0.34, 9.55, 2.13], [2.12, 7.28, 9.87], [1.49, 3.98, 8.11], [4.12, 4.25, 5.93], [6.71, 3.35, 4.0], [5.55, 6.97, 7.7]], "Sn": [[4.87, 4.23, 4.03], [7.66, 0.76, 5.0], [4.4, 10.15, 5.91], [8.41, 9.01, 10.12], [9.5, 4.39, 10.09], [6.85, 8.36, 6.9], [8.49, 3.27, 7.36], [1.05, 8.42, 0.47], [4.47, 7.3, 3.99], [4.57, 3.04, 10.47], [4.6, 8.6, 0.73], [6.39, 6.03, 0.29], [1.82, 9.98, 3.45], [2.07, 2.08, 7.54], [9.44, 6.41, 7.55], [3.83, 7.65, 8.54], [1.53, 6.17, 3.48], [9.45, 6.71, 2.12], [7.59, 3.55, 2.2], [4.78, 1.15, 2.55], [1.81, 5.24, 9.74], [2.29, 4.79, 6.46], [10.65, 0.93, 9.41], [9.89, 0.57, 2.2]]}}, "density": {"method": "The volume that VASP's r²SCAN+rVV10 gave after the learned potential's quench.", "known_error": "It was 4% from the measured density (root mean square) in 45 oxide glasses and dense films.", "g_per_cm3": 6.74}, "thermal_conductivity": {"method": "Calculated by the harmonic theory of Allen and Feldman, in r²SCAN+rVV10 without spin, by our plane-wave PAW DFT code. That relaxed the cell's atoms again at its volume, to 0.003 eV/Å, and found its force constants by perturbation theory, at 500 eV and Γ. They were interpolated to 4×4×4 wavevectors, with the long-ranged forces of the Born charges. A mode's diffusivity sums its couplings to the others by the heat flux, and we gave that sum's delta function a Gaussian's standard deviation of 1.1 meV, which is four spacings of the lower half of the modes. The modes have Bose–Einstein statistics, and the structure is frozen at every temperature. Anharmonicity, the long free paths of sound waves, any electrons' heat and a film's interfaces are left out.", "known_error": "It usually reads low, and it failed its check on films. For about 55 bulk oxide glasses at room temperature, it gave a median 0.8 of the measured value, and 0.65 to 1.1 for eight in ten. About a quarter of those were measured as diffusivities, which we multiplied by our own heat capacities. For 19 oxide and nitride films the median was 0.8 too, but that range was 0.5 to 1.6, and it predicted the changes between one laboratory's films no better than assuming none. In–Zn and In–Ga–Zn oxides read 0.45 to 0.75, and no oxide of Hf or Zr could be checked. Other temperatures are nearly unchecked, and the cold values can be much lower still, as Si₃N₄'s was at 100 K.", "at_300_k_w_per_m_k": 0.777, "along_x_y_and_z_at_300_k_w_per_m_k": [0.762, 0.813, 0.756], "by_temperature_w_per_m_k": {"100 K": 0.422, "150 K": 0.563, "200 K": 0.661, "250 K": 0.729, "300 K": 0.777, "400 K": 0.836, "500 K": 0.868, "600 K": 0.887}}, "dielectric_response": {"method": "Perturbation theory in r²SCAN+rVV10 by our DFT code, on a shifted 2×2×2 mesh, with the ions' part from the harmonic modes at Γ. One soft mode can dominate that part in a cell.", "known_error": "These weren't themselves checked against measurements. In 356 oxide cells both constants were a median 2% above those of a method in VASP, whose static constant erred by about 25% against measured oxides. That one was 1.6 to 1.8 times too high for five of nine films with much La or Zr, and only 0.4 to 0.6 of the four highest measured constants, those of Nb₂O₅, SrTa₂O₆, LaLuO₃ and a bismuth borate.", "electronic_dielectric_constant": 4.38, "static_dielectric_constant": 14.6, "mean_born_charges_e": {"In": 3.42, "O": -2.1, "Sn": 4.08}}, "run_times": ["r²SCAN+rVV10 relaxation, perturbation theory with a field and Allen–Feldman sums in our DFT code (97 atoms): 726 s on 16 vCPUs (AMD EPYC)."]}